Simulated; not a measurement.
{"fragment": "CH2CCH", "formula": "C3H3", "face": "C54-TiSi₂(131)", "about": "Part of a network of reactions for the thermal atomic layer deposition of TiSi2 on itself. The slab was cut from the crystal at rev-vdW-DF2's lattice (a = 4.805, b = 8.267, c = 8.541 Å), and is 7.5 Å thick, with its lowest 50% of atoms held and Si and Ti outermost. In rev-vdW-DF2 its surface energy is 10% above that of the lowest face that was tried, (111), at chemical potentials midway between those of the film's equilibria with its two neighbouring solids. In rev-vdW-DF2's tests of this slab with Cl, CO and an adatom, a finer k-mesh than the energies' moved an energy of adsorption by up to 0.01 eV (0.8%), a wider cell (where the site was the same) by 0.008 eV (0.5%), and more held layers by 0.01 eV (0.7%), where the percentages are of those energies' mean size. By rev-vdW-DF2's static energies this ending would take up more Si even at the film's Si-poor limit, so a lone fragment here binds to a face that would probably be partly covered. The film is taken to be this form of the crystal, though it may grow in another, or be amorphous.", "method": "Plane-wave PAW DFT. rev-vdW-DF2 made the structures and vibrations, from starts that learned potentials proposed, and r²SCAN+rVV10, optB88-vdW and RPBE are single points on those structures. optB88-vdW is close kin to rev-vdW-DF2, so their agreement shows little, and RPBE has no dispersion, so it binds large fragments too weakly. A star marks what is adsorbed. Each fragment is alone in its cell on a clean face, where a film that grows is crowded and rough. Energies are electronic, with no zero-point energy unless they say so. The slab is Ti24Si48, with its lowest 36 atoms held, in a cell of 1.11 nm² by 22.5 Å, with a dipole correction. Its k-mesh is 2×2 shifted for structures and 3×3 shifted for energies, which are extrapolated from a Gaussian smearing of 0.2 eV. Each energy had a search for lower electronic states. rev-vdW-DF2's also tested for a magnet, and the other methods have spin only where it found one. Free molecules and solids were relaxed in rev-vdW-DF2 too, in cells and meshes of their own, and each method has one cutoff for them and the slab. Atoms count as bonded within 1.22 times the sum of their covalent radii plus 0.1 Å, and hollows of different stacking aren't told apart. Wavenumbers are with the slab held still, so by the reduced mass the stretch of a bond to one of its atoms is too low, by up to about half where that atom is much the lighter.", "search": "The learned potential PET-MAD relaxed 112 starts, which were made by docking it at random sites. It then tried 64 changes to the lowest. Another learned potential relaxed 144 more starts. DFT relaxed 5 of the proposed structures.", "known_errors": ["Against 9 binding energies of H, O and small molecules on Ru, Rh and Ir, derived from measurements, the mean absolute error was 0.33 eV (29% of the mean size) in rev-vdW-DF2, 0.49 (43%) in r²SCAN+rVV10, 0.33 (29%) in optB88-vdW and 0.29 (25%) in RPBE. In rev-vdW-DF2, all of them were too strong. RPBE's error is mostly that of NH₃ and two alkanes, which it binds too weakly or not at all. In rev-vdW-DF2, 7 differences between them of over 0.2 eV (0.61 on average) were 25% off, and 100% had the right sign. So rev-vdW-DF2 missed our pass mark (0.2 eV and 25%, with differences under 50% off and 85% right in sign). Trends between faces are barely tested. No measured case had a halogen, a precursor or a large ligand, or was on Mo or a compound.", "A random 75 early fragments were searched again, about three times as hard and from another seed. In rev-vdW-DF2 that found a state over 0.1 eV lower (3% of a mean formation energy) in 6 of them, by at most 0.8 eV. The larger ones among them had had about 50 to 65 starts on PET-MAD, where later ones have 112."], "first_starts_that_became_something_else_on_PET-MAD": {"cyclo[CCH2CH]*": 1}, "formation_energy_eV": {"reaction": "3 CH4(g) → CH2CCH* + 4.5 H2(g)", "rev-vdW-DF2": 2.44, "r²SCAN+rVV10": 2.78, "optB88-vdW": 2.46, "RPBE": 3.6, "range": "1.16 eV, 41% of their mean size (0.34 eV without RPBE)", "signs": "agree"}, "in_rev-vdW-DF2": {"bonded": "C to 2 Si and 1 Ti; C to 1 Si and 1 Ti; C to 1 Ti", "bonds_to_the_slab_Å": {"C1–Si(s)": [2.07, 2.11], "C1–Ti(s)": [2.16], "C3–Si(s)": [1.88], "C3–Ti(s)": [2.42], "C4–Ti(s)": [2.31]}, "own_bonds_Å": {"C1–H2": 1.13, "C1–C3": 1.47, "C3–C4": 1.41, "C4–H5": 1.09, "C4–H6": 1.1}, "bader_charge_e": -2.02, "bader_charges_e": {"C1": -1.05, "H2": -0.0, "C3": -0.77, "C4": -0.26, "H5": 0.03, "H6": 0.03}, "work_function_eV": {"clean": 4.38, "with_it": 4.33}, "d_band_centre_of_the_bonded_atoms_when_clean_eV": 0.95, "largest_move_of_a_slab_atom_Å": 0.17, "wavenumbers_cm-1": "195 248 318 332 406 462 581 586 724 763 938 1064 1152 1294 1425 2690 2987 3074", "poses_and_their_eV_above_it_on_the_structures_mesh": [["C to 2 Si and 1 Ti; C to 1 Si and 1 Ti; C to 1 Ti", 0.0], ["C to 1 Si and 1 Ti (×2); C to 2 Ti", 0.17], ["C to 1 Si and 2 Ti; C to 1 Si and 1 Ti; C to 1 Ti", 0.24], ["C to 2 Si and 1 Ti; C to 1 Si and 1 Ti; C to 1 Ti", 0.3], ["C to 1 Si and 1 Ti (×2); C to 1 Ti", 0.44]], "structure_Å": "C1 0.00 0.00 0.77; H2 -0.18 -0.67 1.66; C3 0.72 1.24 1.12; C4 1.78 1.31 2.04; H5 2.01 0.45 2.69; H6 2.09 2.29 2.42; Si(s) 1.38 -0.63 -0.69; Si(s) -1.47 0.55 -0.58; Ti(s) -0.78 -1.80 -0.14; Si(s) 0.26 2.62 -0.06; Ti(s) 2.86 1.38 0.01"}, "run_times": ["a search for a fragment's poses with the learned potential PET-MAD (78 atoms): 519 s on 16 vCPUs (AMD EPYC).", "relaxations with a learned potential, and not DFT (78 atoms): 19 s on one shared H100.", "rev-vdW-DF2 relaxation of a slab, 6 runs (72 to 78 atoms): 31 to 160 s each on 16 vCPUs (AMD EPYC, Intel Xeon).", "rev-vdW-DF2 single point on a slab, with a search for lower electronic states, 3 runs (72 to 78 atoms): 17 to 225 s each on 16 vCPUs (AMD EPYC, Intel Xeon).", "r²SCAN+rVV10 single point on a slab, with a search for lower electronic states, 2 runs (72 to 78 atoms): 97 to 487 s each on 16 vCPUs (AMD EPYC, Intel Xeon).", "optB88-vdW single point on a slab, with a search for lower electronic states, 2 runs (72 to 78 atoms): 41 to 44 s each on 16 vCPUs (AMD EPYC).", "RPBE single point on a slab, with a search for lower electronic states, 2 runs (72 to 78 atoms): 38 to 39 s each on 16 vCPUs (AMD EPYC, Intel Xeon).", "rev-vdW-DF2 force constants of an adsorbate by finite differences in the DFT code (78 atoms): 567 s on 16 vCPUs (Intel Xeon)."]}